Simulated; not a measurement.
{"formula": "Li2AmBr6", "space_group": "P-31m", "property": "electric field gradients and quadrupole couplings", "method": {"name": "r²SCAN+rVV10", "program": "dft", "known_error": "In our tests on 74 crystals, none a known magnet or with a U, 83 quadrupole couplings lay typically 10% from the measured ones, but small ones can be far off, and in four salts with nearly degenerate d orbitals Fe's Mössbauer splittings were mostly 1.6 to 3 times too large."}, "notes": ["The gradients are for atoms at rest. Vzz is the tensor's principal value of largest size. A coupling is the size of eQVzz/h, for the isotope's tabulated quadrupole moment Q (Stone, IAEA, INDC(NDS)-0833, 2021).", "Spin–orbit coupling is left out, which can move the gradients at and beside Am. In our tests it moved some heavy elements' by next to nothing, and Bi's in Bi₂Se₃ by over half.", "The remaining notes are on the crystal's structure and ground state.", "Nearly all the compounds of Am from which the hull is built are copies of like elements' compounds, so a missing competing phase is likelier than usual.", "A partly filled 5f shell has several states in r²SCAN, and a calculation can end in one that is up to 0.1 eV per atom above the lowest, with another gap and another ranking of the magnetic orders. In our tests against measurement, r²SCAN bound trivalent americium too weakly, by about 0.8 eV for each Am atom, and tetravalent by 0.4. So it can make americium divalent where it really isn't.", "r²SCAN puts the filled 5f levels of americium too high and the empty ones too low, so the real gap may be much wider than r²SCAN's, as it was by 1.5 to 2 eV in our tests of three dioxides.", "r²SCAN+rVV10 can choose the wrong magnetic order, or give one to a crystal that really has none."], "caution": "Some of these results are doubtful; see the notes after them.", "structure": {"cell": {"a": 6.853, "c": 6.185}, "sites": [["Li", "2c", "1/3", "2/3", 0], ["Am", "1a", 0, 0, 0], ["Br", "6k", 0.3379, 0, 0.2454]], "relaxed_in": "r²SCAN+rVV10", "starting_structure": "a calculated one, made by putting other elements into a structure from the Materials Project or the Crystallography Open Database, with its cell estimated from like compounds, by learned potentials and a fit to DFT's volumes"}, "values": {"sites": {"Li": {"Vzz_1e21_V_per_m2": 0.0}, "Am": {"Vzz_1e21_V_per_m2": null}, "Br": {"Vzz_1e21_V_per_m2": 15.4, "asymmetry": 0.16, "isotope": "79Br", "quadrupole_coupling_size_MHz": 115, "highest_NQR_line_MHz": 57.6}}}, "ground_state": {"method": "r²SCAN+rVV10", "program": "dft", "energy_above_hull_meV_per_atom": 44, "magnetic_order": "antiferromagnetic"}, "notes_on_the_results": {"notes": ["In 10²¹ V/m², Vzz comes out as −14.5 (asymmetry 0.83) at Am. That isn't given as a value, since the f shell may be partly filled, and this calculation can't be relied on for which of its orbitals are filled.", "By Löwdin's projections, Br's p orbital along the axis of Vzz holds 1.67 electrons, and the two across it 1.84 each on average. These counts move charge from anions to cations, so they compare only between sites with like neighbours, and to about 0.03 electron. In our tests an imbalance of under 0.2 electron followed the gradient poorly.", "At Li, Vzz is under 0.005 in size, and is counted as zero.", "The gradients are those of the magnetic state, whose order, uneven filling of the orbitals or slight distortion can give a site a gradient or an asymmetry that the structure's symmetry forbids. Where it makes a site's atoms differ, the largest is given. Vzz runs from +7.7 to +15.4 at Br. An NQR line leaves out the hyperfine field of that order, which would split it.", "Where the asymmetry is near 1, Vzz's sign and axis say little.", "The remaining notes are on the crystal's structure and ground state.", "The ground state's moments on americium are the spins alone, without the orbital moments that spin–orbit coupling brings. The real moments on americium, and their order, may be quite different, or they may vanish.", "In its magnetic order, a distortion strains the crystal by up to 1.8% and shifts atoms by up to 0.03 Å, which is averaged out in the structure that is given."]}, "run_times": {"this_property": ["r²SCAN+rVV10 single point with electric field gradients (18 atoms, 72 k-points, spin-polarised): 43 s on 16 vCPUs (Intel Xeon).", "r²SCAN+rVV10 single point (18 atoms, 72 k-points, spin-polarised): 73 s on 16 vCPUs (Intel Xeon).", "Together these used 31 vCPU-minutes."]}}